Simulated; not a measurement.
{"formula": "AgNO3", "space_group": "R3m", "property": "Seebeck coefficient against doping and temperature", "of": {"carriers": "holes"}, "method": {"name": "Boltzmann equation at a constant relaxation time, on r²SCAN's bands with spin–orbit coupling", "program": "The DFT code and BoltzTraP2 26.3.1", "known_error": "In our only tests with gaps over 1 eV in r²SCAN, on three oxides and TiCoSb, whose gaps reach 2.2 eV, it fell short of all 14 measured coefficients, typically by a third."}, "notes": ["BoltzTraP2 interpolated the bands from 142 k-points that symmetry leaves distinct, and misses further points near the edges by about 1 meV.", "Each mass is that of one parabolic band with as many holes and the same conductivity or Seebeck coefficient.", "The values without an axis are for grains of all orientations side by side.", "While one sign of carrier conducts, the coefficient depends on how the relaxation time changes with energy, and not on its length. The second set of values has scattering in proportion to the density of states, which in doped crystals missed measurements by more, nearly always falling short, and sometimes had the wrong sign.", "Doping only moves the Fermi level in the static crystal's bands, which is crude at 10²¹ per cm³. Phonon drag and polarons are left out, and whether the crystal can be so doped or so heated isn't calculated.", "The remaining notes are on the crystal's structure and ground state.", "A real form can lie above another if it is made at high pressure or temperature. DFT can also misrank two forms, as r²SCAN puts rutile above anatase, and hcp Co above bcc.", "r²SCAN puts Cu's and Ag's filled d levels too high, so such a compound's gap is typically 0.8 to 1.5 eV too narrow, and can close."], "caution": "Some of these results are doubtful; see the notes after them.", "structure": {"cell": {"a": 5.087, "c": 8.172}, "sites": [["Ag", "3a", 0, 0, 0], ["N", "3a", 0, 0, 0.4203], ["O", "9b", 0.1423, 0.8577, 0.4179]], "relaxed_in": "r²SCAN", "starting_structure": "a calculated one from the Materials Project"}, "values": {"net_doping_per_cm3": [1e+18, 1e+19, 1e+20, 1e+21], "seebeck_coefficient_microvolt_per_K": {"300 K": [739, 541, 344, 160], "600 K": [823, 624, 426, 232], "900 K": [861, 662, 464, 267]}, "seebeck_coefficient_with_scattering_by_density_of_states_microvolt_per_K": {"300 K": [681, 483, 287, 106], "600 K": [769, 570, 372, 181], "900 K": [824, 626, 428, 234]}, "seebeck_coefficient_by_axis_microvolt_per_K": {"a": {"300 K": [739, 541, 344, 160], "600 K": [823, 625, 427, 233], "900 K": [862, 664, 466, 268]}, "c": {"300 K": [739, 541, 344, 159], "600 K": [813, 615, 417, 221], "900 K": [843, 645, 446, 248]}}, "conductivity_over_relaxation_time_1e18_per_ohm_m_s": {"300 K": [0.01, 0.1, 1.0, 9.4], "600 K": [0.0077, 0.077, 0.76, 7.2], "900 K": [0.006, 0.06, 0.6, 5.7]}, "conductivity_over_relaxation_time_by_axis_1e18_per_ohm_m_s": {"a": {"300 K": [0.014, 0.14, 1.4, 13], "600 K": [0.011, 0.11, 1.1, 10], "900 K": [0.0084, 0.084, 0.84, 8.0]}, "c": {"300 K": [0.0021, 0.021, 0.21, 2.0], "600 K": [0.0016, 0.016, 0.15, 1.5], "900 K": [0.0011, 0.011, 0.11, 1.1]}}, "fermi_level_below_the_valence_band_top_eV": {"300 K": [-0.16, -0.1, -0.04, 0.04], "600 K": [-0.38, -0.26, -0.14, -0.01], "900 K": [-0.62, -0.45, -0.27, -0.08]}, "conductivity_mass_in_electron_masses": {"300 K": [2.8, 2.8, 2.8, 3.0], "600 K": [3.7, 3.7, 3.7, 3.9], "900 K": [4.7, 4.7, 4.7, 4.9]}, "seebeck_mass_in_electron_masses": {"300 K": [6.7, 6.7, 6.7, 6.7], "600 K": [6.4, 6.4, 6.4, 6.3], "900 K": [5.7, 5.7, 5.7, 5.6]}, "highest_power_factor_over_relaxation_time_1e10_W_per_m_K2_s": {"300 K": 24, "600 K": 39, "900 K": 41}, "doping_at_that_power_factor_per_cm3": {"300 K": 1e+21, "600 K": 1e+21, "900 K": 1e+21}, "seebeck_coefficient_at_that_power_factor_microvolt_per_K": {"300 K": 160, "600 K": 232, "900 K": 267}, "gap_of_these_bands_eV": 2.05}, "ground_state": {"method": "r²SCAN", "program": "dft", "energy_above_hull_meV_per_atom": 24, "magnetic_order": "none"}, "notes_on_the_results": {"notes": ["The bands have a gap of 2.05 eV, against a gap of 2.08 eV without spin–orbit coupling.", "Within 0.3 eV of their top, the valence bands have maxima at the zone-boundary point k = (0.5, 0, 0.5) (3 valleys). Here k is in the reciprocal axes of the conventional cell. Valleys with a barrier of under 15 meV between them count as one.", "The highest power factor is sought among the dopings of 10¹⁷ to 10²¹ per cm³ that give the coefficient the carriers' own sign, and leave the Fermi level within 0.5 eV of the gap. At 300, 600 and 900 K it is still rising at one of those limits.", "The remaining notes are on the crystal's structure and ground state.", "The crystal lies 24 meV per atom above another structure of this formula, one from the Materials Project in space group Pbca."]}, "run_times": {"this_property": ["r²SCAN+SOC single point with band energies, 2 runs (5 atoms, 175 k-points): 33 s (bands at 85 k-points) and 37 s (bands at 97 k-points) on 4 vCPUs (Intel Xeon).", "BoltzTraP2, band interpolation and Boltzmann transport (5 atoms, 10 bands, 142 irreducible k-points): 8 s on 4 vCPUs (AMD EPYC).", "BoltzTraP2, band interpolation and search for valleys (5 atoms, 10 bands, 142 irreducible k-points): 3 s on 4 vCPUs (AMD EPYC).", "Together these used 5.4 vCPU-minutes."]}}